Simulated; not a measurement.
{"formula": "Na2In2ZrS6", "space_group": "C2/m", "property": "band gap", "method": {"name": "HSE06, without phonons or spin–orbit coupling, but for the values that name the coupling", "program": "dft", "known_error": "In our tests on 150 semiconductors to which it gave 1 to 4 eV, HSE06 missed the measured gap by 0.3 eV on average, and was up to about 1 eV too narrow in ionic ones."}, "notes": ["Coordinates of k are in the reciprocal axes of the conventional cell."], "values": {"band_gap_eV": 2.19, "gap_type": "indirect", "valence_top_at": "zone-boundary point k = (0, 1, 0)", "conduction_bottom_at": "zone-boundary point k = (0.5, 0.5, −0.5)", "least_direct_gap_eV": 2.25, "least_direct_gap_at": "zone-boundary point k = (0, 1, 0)", "band_gap_with_spin_orbit_eV": 2.19}, "structure": {"cell": {"a": 6.574, "b": 11.252, "c": 7.114, "beta": 108.45}, "sites": [["Na", "4g", 0, 0.1691, 0], ["In", "4h", 0, 0.3319, 0.5], ["Zr", "2c", 0, 0, 0.5], ["S", "4i", 0.2544, 0, 0.2863], ["S", "8j", 0.2362, 0.1647, 0.7187]], "relaxed_in": "r²SCAN", "starting_structure": "a calculated one from the Alexandria database"}, "ground_state": {"method": "r²SCAN", "program": "dft", "energy_above_hull_meV_per_atom": 29, "band_gap_eV": 1.65, "magnetic_order": "none"}, "notes_on_the_results": {"notes": ["Spin–orbit coupling doesn't change the gap in r²SCAN on this structure, and so is taken not to change HSE06's."]}, "run_times": {"this_property": ["HSE06 single point with band energies (11 atoms, 36 k-points, bands at 7 k-points): 26 s on 16 vCPUs (Intel Xeon).", "r²SCAN+SOC single point with band energies (11 atoms, 36 k-points, with a search for the band edges over many further k-points): 20 s on 16 vCPUs (Intel Xeon).", "Together these used 12 vCPU-minutes.", "Of these, the runs added for a study of the band edges with spin–orbit coupling (methods run: r²SCAN+SOC) used 5.3 vCPU-minutes.", "A calculation may also rest on runs that weren't added for it."]}}